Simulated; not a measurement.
{"formula": "AuSc7S5", "space_group": "Cmcm", "property": "relaxed structure and formation energy", "method": {"name": "r²SCAN", "program": "dft", "known_error": "On compounds other than oxides and halides in our tests, it missed measured formation enthalpies by 0.06 eV per atom and volumes by 1.6% on average. Its competing phases and elements may have used any of our builds. Put on one zero, their energies agreed within 0.13 meV per atom in nine of ten, but about one magnetic run in fifty ended in another state."}, "notes": ["A learned potential took the relaxation's first steps, and DFT finished it. No distortion of lower symmetry was looked for, except any that an order of spins or orbitals brings, so the crystal may be unstable against one.", "The values with spin–orbit coupling rest on a further run, with no atom moved. All the others leave it out.", "The hull is built from a list of measured and predicted phases of these elements, in the same method. Most of those were relaxed by a learned potential and then loosely by DFT, which in a few left the potential's cell as it was.", "In our tests the cohesive energies of 22 transition metals missed by 0.4 eV per atom on average, and a compound carries its elements' errors in proportion.", "The states at the Fermi level are averaged over about 0.1 eV.", "A label such as Sc1 counts that element's sites, in the structure's order.", "The formation energy is relative to fcc Au, hcp Sc (ferromagnetic in r²SCAN, unlike the real metal; the moments lower that metal by about 40 meV per Sc atom) and orthorhombic S₈.", "Our list of phases has no other structure of this formula, so none was compared."], "structure": {"cell": {"a": 3.657, "b": 12.12, "c": 21.986}, "sites": [["Au", "4c", 0, 0.1993, 0.25], ["Sc", "4c", 0, 0.5241, 0.25], ["Sc", "8f", 0, 0.0901, 0.1102], ["Sc", "8f", 0, 0.1849, 0.6766], ["Sc", "8f", 0, 0.3618, 0.0363], ["S", "4a", 0, 0, 0], ["S", "8f", 0, 0.2752, 0.5716], ["S", "8f", 0, 0.4519, 0.1412]], "relaxed_in": "r²SCAN", "before_relaxation": {"source": "a calculated one from the Alexandria database", "space_group": "Cmcm", "cell": {"a": 3.655, "b": 12.189, "c": 22.034}, "sites": [["Au", "4c", 0, 0.1989, 0.25], ["Sc", "4c", 0, 0.5219, 0.25], ["Sc", "8f", 0, 0.0884, 0.1084], ["Sc", "8f", 0, 0.1841, 0.6755], ["Sc", "8f", 0, 0.3621, 0.0362], ["S", "4a", 0, 0, 0], ["S", "8f", 0, 0.2753, 0.5715], ["S", "8f", 0, 0.4518, 0.1414]]}}, "values": {"formation_energy_eV_per_atom": -1.793, "energy_above_hull_meV_per_atom": 5, "cohesive_energy_eV_per_atom": 5.36, "band_gap_eV": 0.0, "states_at_fermi_level_per_eV_per_atom": 0.55, "unenhanced_sommerfeld_coefficient_mJ_per_K2_per_mol_of_atoms": 1.29, "density_g_per_cm3": 4.58, "volume_Å3_per_atom": 18.74, "magnetic_order": "none", "formation_energy_with_spin_orbit_eV_per_atom": -1.801, "band_gap_with_spin_orbit_eV": 0.0, "states_at_fermi_level_with_spin_orbit_per_eV_per_atom": 0.55, "dimensions_of_bonding": 3, "is_polar": false, "nearest_neighbours_Å": {"Sc–S": 2.55, "Au–Sc": 2.8}, "neighbours": {"Au": "8 Sc (2 at 2.80, 4 at 2.81 and 2 at 3.35 Å)", "Sc1": "2 S at 2.55 Å (140° apart), 2 Au at 2.80 Å and 10 Sc (4 at 3.52, 2 at 3.66 and 4 at 3.67 Å)", "Sc2": "5 S (2 at 2.57, 2 at 2.59 and 1 at 2.66 Å), 1 Au at 3.35 Å and 12 Sc at 3.59 to 3.75 Å", "Sc3": "3 S (1 at 2.55 and 2 at 2.59 Å), 2 Au at 2.81 Å and 10 Sc at 3.23 to 3.66 Å", "Sc4": "6 S (1 at 2.55, 3 at 2.59 and 2 at 2.61 Å) and 12 Sc at 3.63 to 3.75 Å [ScS₆ octahedron]", "S1": "6 Sc (4 at 2.61 and 2 at 2.66 Å)", "S2 and S3": "6 Sc at 2.55 to 2.59 Å"}, "shortest_distances_of_other_pairs_Å": {"Au–Au": 3.66}, "lowest_mixture_of_other_formulas": [{"formula": "ScS", "space_group": "P6_3/mmc", "share_of_atoms": 0.769, "formation_energy_eV_per_atom": -2.123, "structure_is_by_analogy": true}, {"formula": "Sc2Au", "space_group": "Pnma", "share_of_atoms": 0.231, "formation_energy_eV_per_atom": -0.715, "structure_is_from": "the Materials Project"}], "energy_above_that_mixture_meV_per_atom": 5}, "notes_on_the_results": {"notes": ["Through its 2 to 6 S, each Sc shares edges with 0 to 12 Sc, and corners with 6 to 10 Sc (Sc–S–Sc 86 to 180°). That count leaves out Au.", "The relaxed crystal is itself among the listed phases, one from Alexandria.", "No lower state came from starting with parallel or opposed spins."]}, "run_times": {"relaxation_and_ground_state": ["The learned potential PET-MAD, first guess at the structure, which DFT may not use (26 atoms): 17 s on 4 vCPUs (Intel Xeon).", "r²SCAN single point, 15 runs: from 13 s (26 atoms, 80 k-points, light settings) to 70 s (52 atoms, 40 k-points, spin-polarised, light settings) on 16 vCPUs (AMD EPYC), summing to 6.5 min.", "r²SCAN relaxation (26 atoms, 80 k-points, 5 steps): 29 s on 16 vCPUs (AMD EPYC).", "r²SCAN single point with band energies (26 atoms, 96 k-points, bands at 101 k-points): 34 s on 16 vCPUs (AMD EPYC).", "r²SCAN single point with density of states (26 atoms, 54 k-points, 432-point k-mesh for the density of states): 31 s on 16 vCPUs (AMD EPYC).", "r²SCAN+SOC single point with density of states (26 atoms, 54 k-points, 432-point k-mesh for the density of states): 84 s on 16 vCPUs (AMD EPYC).", "Together these used 2.5 vCPU-hours."]}}